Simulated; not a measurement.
{"formula": "Tl2BaP4O12", "space_group": "I-4", "property": "electric field gradients and quadrupole couplings", "method": {"name": "r²SCAN", "program": "dft", "known_error": "In our tests on 74 crystals, 83 quadrupole couplings of various elements lay typically 10% from the measured ones, and within 25% four times in five, though small ones can be far off."}, "notes": ["The gradients are for atoms at rest. Vzz is the tensor's principal value of largest size. A coupling is the size of eQVzz/h, for the isotope's tabulated quadrupole moment Q (Stone, IAEA, INDC(NDS)-0833, 2021). A site's number counts its element's sites in the structure's order.", "Spin–orbit coupling is left out, which can move the gradients at and beside Tl. In our tests it moved some heavy elements' by next to nothing, and Bi's in Bi₂Se₃ by over half.", "We haven't compared a gradient at Tl with measurement, so the known error doesn't cover it.", "The remaining notes are on the crystal's structure and ground state.", "The gap in r²SCAN is typically 20 to 30% too narrow, by our tests.", "With spin–orbit coupling a gap in r²SCAN is usually too narrow, so it needn't be nearer the real one than the gap without."], "structure": {"cell": {"a": 7.668, "c": 10.645}, "sites": [["Tl", "4e", 0, 0, 0.1673], ["Ba", "2c", 0, 0.5, 0.25], ["P", "8g", 0.1527, 0.2158, 0.5323], ["O", "8g", 0.0534, 0.8077, 0.5599], ["O", "8g", 0.1233, 0.6866, 0.0414], ["O", "8g", 0.1907, 0.7619, 0.3431]], "relaxed_in": "r²SCAN", "starting_structure": "a guess, made by putting other elements into another crystal's structure, and relaxing or resizing it with learned potentials"}, "values": {"sites": {"Tl": {"Vzz_1e21_V_per_m2": -6.76, "asymmetry": 0.33}, "Ba": {"Vzz_1e21_V_per_m2": -3.96, "asymmetry": 0.0, "isotope": "137Ba", "quadrupole_coupling_size_MHz": 22.6, "highest_NQR_line_MHz": 11.3}, "P": {"Vzz_1e21_V_per_m2": -8.02, "asymmetry": 0.62}, "O1": {"Vzz_1e21_V_per_m2": 13.0, "asymmetry": 0.4, "Vzz_axis": "at 24° to its shortest bond (to P)", "isotope": "17O", "quadrupole_coupling_size_MHz": 8.06, "highest_NQR_line_MHz": 2.35}, "O2": {"Vzz_1e21_V_per_m2": 7.87, "asymmetry": 0.15, "Vzz_axis": "towards a neighbouring P", "isotope": "17O", "quadrupole_coupling_size_MHz": 4.87, "highest_NQR_line_MHz": 1.45}, "O3": {"Vzz_1e21_V_per_m2": 7.72, "asymmetry": 0.11, "Vzz_axis": "towards a neighbouring P", "isotope": "17O", "quadrupole_coupling_size_MHz": 4.78, "highest_NQR_line_MHz": 1.43}}}, "ground_state": {"method": "r²SCAN", "program": "dft", "energy_above_hull_meV_per_atom": 0, "magnetic_order": "none"}, "notes_on_the_results": {"notes": ["By Löwdin's projections, O1's p orbital along the axis of Vzz holds 1.48 electrons, and the two across it 1.80 each on average; O2's p orbital along the axis of Vzz holds 1.55 electrons, and the two across it 1.75 each on average; O3's p orbital along the axis of Vzz holds 1.55 electrons, and the two across it 1.75 each on average. These counts move charge from anions to cations, so they compare only between sites with like neighbours, and to about 0.03 electron. In our tests such counts followed large changes of a gradient, but not always those of about 10%."]}, "run_times": {"this_property": ["r²SCAN single point with electric field gradients (19 atoms, 5×5×5 k-mesh): 33 s on 4 vCPUs (Intel Xeon).", "r²SCAN single point (19 atoms, 5×5×5 k-mesh): 48 s on 4 vCPUs (Intel Xeon).", "Together these used 5.4 vCPU-minutes."]}}